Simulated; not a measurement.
{"series": "IrO(cod)* → IrO* + cod* (cod is 1,5-cyclooctadiene, C8H12), on the clean faces of conductors", "what_changes": "the face", "about": "These values are gathered from the members' own records, and the series may have further members that aren't given here. A pair of members is compared in the methods that have both. The methods disagree on it if two put it in opposite orders, each by more than any stated margin, and it's otherwise too close to tell if one is within that margin. Signs are counted likewise. A percentage is null where the mean size is within the margin. Agreement between methods doesn't show that they're right.", "quantities": [{"quantity": "the reaction's energy, in eV", "methods_and_checks": ["Plane-wave PAW DFT. rev-vdW-DF2 made the structures and vibrations, from starts that learned potentials proposed, and r²SCAN+rVV10, optB88-vdW and RPBE are single points on those structures. optB88-vdW is close kin to rev-vdW-DF2, so their agreement shows little, and RPBE has no dispersion, so it binds large fragments too weakly. A star marks what is adsorbed. Each fragment is alone in its cell on a clean face, where a film that grows is crowded and rough. Energies are electronic, with no zero-point energy unless they say so. Against 9 binding energies of H, O and small molecules on Ru, Rh and Ir, derived from measurements, the mean absolute error was 0.33 eV (29% of the mean size) in rev-vdW-DF2, 0.49 (43%) in r²SCAN+rVV10, 0.33 (29%) in optB88-vdW and 0.29 (25%) in RPBE. In rev-vdW-DF2, all of them were too strong. RPBE's error is mostly that of NH₃ and two alkanes, which it binds too weakly or not at all. In rev-vdW-DF2, 7 differences between them of over 0.2 eV (0.61 on average) were 25% off, and 100% had the right sign. So rev-vdW-DF2 missed our pass mark (0.2 eV and 25%, with differences under 50% off and 85% right in sign). Trends between faces are barely tested. No measured case had a halogen, a precursor or a large ligand, or was on Mo or a compound. In all 26 whole reactions that were checked against tabulated enthalpies (of metal halides, carbonyls and RuO₄), all four methods put the way from the gaseous precursor to the film too far uphill, by a mean 1.6 to 1.9 eV a molecule (47% to 57% of the mean size). Their spread doesn't show this error, and how it's shared among the steps is unknown."], "members": [{"member": "Ir(100)", "rev-vdW-DF2": -0.86, "r²SCAN+rVV10": -0.86, "optB88-vdW": -0.81, "RPBE": -0.57}, {"member": "Ir(111)", "rev-vdW-DF2": 0.11, "r²SCAN+rVV10": 0.05, "optB88-vdW": 0.2, "RPBE": 0.54}, {"member": "Ir(211)", "rev-vdW-DF2": -0.65, "r²SCAN+rVV10": -0.63, "optB88-vdW": -0.68, "RPBE": -0.94}], "agreement": {"margin": 0.05, "all methods but RPBE": {"on_each_member's_sign": {"agree": 2, "disagree": 0, "too_close_to_tell": 1}, "on_each_pair's_order": {"agree": 3, "disagree": 0}}, "all methods": {"on_each_member's_sign": {"agree": 2, "disagree": 0, "too_close_to_tell": 1}, "on_each_pair's_order": {"agree": 2, "disagree": 1}}, "r²SCAN+rVV10 against rev-vdW-DF2": {"on_each_member's_sign": {"agree": 2, "disagree": 0, "too_close_to_tell": 1}, "on_each_pair's_order": {"agree": 3, "disagree": 0}, "mean_difference": -0.0133, "mean_absolute_difference_as_percent_of_the_mean_size": 4.9, "mean_absolute_difference_in_changes_between_members_as_percent_of_their_mean_size": 8.2}, "optB88-vdW against rev-vdW-DF2": {"on_each_member's_sign": {"agree": 3, "disagree": 0}, "on_each_pair's_order": {"agree": 3, "disagree": 0}, "mean_difference": 0.0367, "mean_absolute_difference_as_percent_of_the_mean_size": 10.5, "mean_absolute_difference_in_changes_between_members_as_percent_of_their_mean_size": 12.4}, "RPBE against rev-vdW-DF2": {"on_each_member's_sign": {"agree": 3, "disagree": 0}, "on_each_pair's_order": {"agree": 2, "disagree": 1}, "mean_difference": 0.143, "mean_absolute_difference_as_percent_of_the_mean_size": 62.3, "mean_absolute_difference_in_changes_between_members_as_percent_of_their_mean_size": 74.2}}}, {"quantity": "the barrier, as the rise from the reactants to the highest of them, the top and the products, in eV", "methods_and_checks": ["Plane-wave PAW DFT. rev-vdW-DF2 made the structures and vibrations, from starts that learned potentials proposed, and r²SCAN+rVV10, optB88-vdW and RPBE are single points on those structures. optB88-vdW is close kin to rev-vdW-DF2, so their agreement shows little, and RPBE has no dispersion, so it binds large fragments too weakly. A star marks what is adsorbed. Each fragment is alone in its cell on a clean face, where a film that grows is crowded and rough. Energies are electronic, with no zero-point energy unless they say so. Against 15 barriers of small molecules on Ru, Rh, Ir and NiAl, derived from measurements (three are those of functionals that match molecular beams, one of them RPBE), the mean absolute error was 0.41 eV (46% of the mean size) in rev-vdW-DF2, 0.50 (55%) in r²SCAN+rVV10, 0.35 (39%) in optB88-vdW and 0.16 (18%) in RPBE. On average rev-vdW-DF2 put the 7 from the gas 0.56 eV (77%) too low, the 5 splittings on the surface 0.29 eV (31%) too low and the 3 recombinations 0.28 eV (22%) too high. In rev-vdW-DF2, 29 differences between them of over 0.2 eV (0.87 on average) were 58% off, and 86% had the right sign. So rev-vdW-DF2 missed our pass mark (0.2 eV and 25%, with differences under 50% off and 85% right in sign). RPBE met it. Trends between faces are barely tested. No measured case had a halogen, a precursor or a large ligand, or was on Mo or a silicide. In all 26 whole reactions that were checked against tabulated enthalpies (of metal halides, carbonyls and RuO₄), all four methods put the way from the gaseous precursor to the film too far uphill, by a mean 1.6 to 1.9 eV a molecule (47% to 57% of the mean size). Their spread doesn't show this error, and how it's shared among the steps is unknown."], "members": [{"member": "Ir(100)", "note": "Further bonds part past its top.", "r²SCAN+rVV10": 2.55, "optB88-vdW": 2.32, "RPBE": 2.53}, {"member": "Ir(111)", "r²SCAN+rVV10": 2.1, "optB88-vdW": 1.76, "RPBE": 1.52}, {"member": "Ir(211)", "rev-vdW-DF2": 0.93, "r²SCAN+rVV10": 1.0, "optB88-vdW": 0.81, "RPBE": 0.87}]}]}